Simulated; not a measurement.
{"formula": "NbNi12Sn3", "space_group": "P4/mmm", "property": "Bader charges", "method": {"name": "r²SCAN, with Bader's analysis of the density", "program": "our DFT code", "known_error": "In our tests on over 100 crystals, our DFT code's and VASP's mean charges of an element differed by 0.01 e in the median, and by about 0.3 e at most, in perchlorates, where our DFT code's match a calculation with all the electrons."}, "notes": ["Sites are numbered by element in the order of the structure's list, and are given only where an element's atoms differ by 0.05 e or more.", "A Bader charge is not an oxidation state: in a salt it's usually smaller, and in an alloy it also counts how the atoms share the space.", "Our own script averages the atoms' charges, and gives any maximum of the density on a bond between two like atoms of a non-metal or metalloid to those atoms.", "Electrons between the atoms, as in an electride, count as an atom's unless the density has a maximum there.", "The values leave out spin–orbit coupling."], "structure": {"cell": {"a": 3.681, "c": 14.659}, "sites": [["Nb", "1a", 0, 0, 0], ["Ni", "1c", 0.5, 0.5, 0], ["Ni", "1d", 0.5, 0.5, 0.5], ["Ni", "2h", 0.5, 0.5, 0.2466], ["Ni", "4i", 0, 0.5, 0.1197], ["Ni", "4i", 0, 0.5, 0.3738], ["Sn", "1b", 0, 0, 0.5], ["Sn", "2g", 0, 0, 0.2495]], "relaxed_in": "r²SCAN", "starting_structure": "a calculated one, made by putting other elements into a structure from the Materials Project or the Crystallography Open Database and relaxing it with the learned potential PET-OMat"}, "values": {"mean_charges_e": {"Nb": 1.29, "Ni": -0.25, "Sn": 0.55}, "charges_of_unlike_sites_e": {"Ni1": -0.37, "Ni2": -0.2, "Ni3": -0.2, "Ni4": -0.3, "Ni5": -0.19}, "mean_basin_volumes_Å3": {"Nb": 12.2, "Ni": 11.8, "Sn": 14.8}}, "ground_state": {"method": "r²SCAN", "program": "our DFT code", "energy_above_hull_meV_per_atom": 0, "magnetic_order": "none"}, "run_times": {"this_property": ["Our DFT code, r²SCAN single point with Bader charges (16 atoms, 1,014 k-points): 28 s on 16 vCPUs (AMD EPYC)."]}}